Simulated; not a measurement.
{"subject": "Diffusion of one V adatom on Co(0001)", "series": ["Adatoms on Co(0001), in which the adatom changes", "V adatoms on metals' close-packed faces, in which the substrate's metal changes"], "substrate": "The cell has Co₆₄ and one adatom, in 10.06 × 10.06 Å at 60°, and is 22.0 Å high. It was cut from the hcp crystal (a = 2.516 Å in RPBE, and r²SCAN+rVV10's c/a of 1.626), with close-packed rows along x, and its lowest 32 atoms are held. In RPBE the slab's moments of over 0.3 μB are all parallel. The clean slab was relaxed in each semilocal method, also from one random shake, which found nothing lower by over 0.02 eV. No other reconstruction was tried, whatever the real face does.", "method": {"RPBE": "Plane-wave PAW in the DFT code, with a cutoff of 420 eV (the middle of a smooth one), 3 × 3 k-points centred on Γ, Gaussian smearing of 0.15 eV extrapolated to zero, and a dipole correction. Spin is collinear, with a free moment. Each site and saddle is converged to 0.03 eV/Å on DFT's own forces, and each saddle's DFT curvature along its path is negative or nearly zero, unless a doubt says otherwise. Forces had an SCF tolerance of 1e-6 eV an atom, which is looser than the default. Each energy had the default, and the program's search for lower electronic states. In a magnetic slab that search keeps the order of the slab's moments.", "r²SCAN+rVV10": "Converged in the same way at its own lattice constant (-2.1%), with a cutoff of 510 eV. Its points began at RPBE's, and it had no search of its own for other sites or paths.", "search": "The learned potential PET-OMat-S v1.0.0, corrected to this case's 12 RPBE points, proposed the structures. From 6 unlike places it found 2 sites and traced 2 paths between sites, and 4 exchanges with one surface atom, of which DFT followed the lowest if it came within about 0.6 eV of the hops. Every energy here is DFT's, but which sites a saddle joins, and the stability of each point in other directions, rest on that corrected potential. An exchange that DFT didn't follow can still end far below the adatom's lowest site.", "left_out": "The energies have no zero-point or thermal part, and no spin–orbit coupling. The cell is neutral, and the surface has no defects but those named."}, "known_errors": ["Against 87 measured barriers on flat faces, mostly of metals, r²SCAN+rVV10's median error is 26% (0.08 eV), more often too high than too low, which misses our mark of 20%. Between cases that share an adatom or a substrate and differ by over 0.1 eV, it has the right order in 169 of 186 pairs, with a mean error of 47% of the mean difference. The measurements have errors too, and those of different laboratories sometimes differ severalfold. On the 67 that all three have, the median errors are 25% in r²SCAN+rVV10, 26% in PBEsol and 19% in RPBE.", "Against 26 measured adsorption energies of metal atoms, nearly all on metals, r²SCAN+rVV10's median error is 26% (0.53 eV; always guessing the measured median gives 15%), and it binds too strongly in 21. That misses our mark of 10%.", "A harder search from other starts, begun on another potential, was made for 24 random cases of this sort. It changed none of 31 barriers by over 0.03 eV, and 2 more had a value in only one of the searches. Rearranged structures are only met by chance, and it met one over 0.1 eV below the usual search's lowest in 1 of those cases. In one its lowest site was 1.6 eV (20%) higher.", "In 15 random cases on flat metals, two more layers with a finer k-mesh and more vacuum changed barriers by a mean of 0.01 eV (2% of their mean size) and at most 0.03 eV, and adsorption energies by a mean of 0.04 eV (1% or less of their mean size) and at most 0.14 eV. In 1 case the larger cell gave no barrier. In one more the two cells' lowest sites were unlike structures, 2.8 eV apart.", "In 11 random cases on flat metals, a wider cell changed barriers by a mean of 0.01 eV (3% of their mean size) and at most 0.07 eV, and adsorption energies by a mean of 0.04 eV (1% of their mean size) and at most 0.11 eV. In one more the two cells' lowest sites were unlike structures, 1.1 eV apart."], "meanings": "An adsorption energy is from the clean slab and the free atom, and is negative where the atom binds. A barrier for hopping is the highest saddle on the lowest route that was found from the adatom's lowest site to a copy of it, less that site's energy. A structure counts as rearranged, and not as a site, if an atom of the slab has left its place, or if the adatom lies over 2 Å below where it would touch the slab from above (by covalent radii).", "energies_eV": {"barrier for hopping, in the easiest direction": {"RPBE": 0.202, "r²SCAN+rVV10": 0.114}, "adsorption energy": {"RPBE": -3.916, "r²SCAN+rVV10": -4.148}}, "rates_per_second": {"about": "At 25, 100, 250 and 400 °C, for crossing one copy of that saddle from the site that its barrier counts from, by transition-state theory with no tunnelling or recrossing. Every method takes RPBE's prefactors, which treat the adatom alone, on a held slab, as a quantum harmonic oscillator. The prefactors haven't been checked against measurements, and an error of 0.1 eV in a barrier changes a rate 49-fold at 25 °C and 5.6-fold at 400 °C.", "hopping, in the easiest direction": {"prefactor": "3.3e12, 3.3e12, 3.3e12, 3.3e12 (from vibrations of 3.0, 3.0 and 5.8 THz at the site, and 2.8 and 5.7 THz across the saddle)", "note": "The barrier is under 3 kT from 250 °C in r²SCAN+rVV10. The motion is then no longer by separate hops, and the rate is only a scale.", "RPBE": "1.3e9, 6.2e9, 3.7e10, 1.0e11", "r²SCAN+rVV10": "3.9e10, 9.5e10, 2.6e11, 4.6e11"}}, "routes_in_RPBE": {"barrier for hopping, in the easiest direction": "Routes of this height span the whole plane. On the corrected potential one of them has 2 moves, of 1.5 and 1.5 Å, and advances by (2.5, 0.0) Å."}, "sites_and_saddles_in_RPBE": {"lowest site": {"place": "an hcp hollow (above an atom of the second layer)", "nearest_neighbours_A": "3 Co at 2.24", "height_over_the_clean_slab's_outermost_atom_A": 1.68, "most_displaced_atom_of_the_slab": "Co, by 0.07 Å", "adatom's_Bader_charge_e": 0.67, "adatom's_Hirshfeld_moment_muB_along_the_top_layer's": -2.17, "change_in_the_work_function_eV": -0.85, "atoms_around_the_adatom_A": "V 0.00 0.00 0.00; Co 0.00 1.51 -1.65; Co 1.31 -0.76 -1.65; Co -1.31 -0.76 -1.65; Co 2.50 1.44 -1.65; Co -2.50 1.44 -1.64; Co 0.00 -2.89 -1.64; Co 0.00 0.00 -3.64; Co 1.26 3.63 -1.68; Co 3.77 -0.73 -1.68; Co -1.26 3.63 -1.68; Co 2.52 -2.91 -1.68; Co -2.52 -2.91 -1.68; Co -3.77 -0.73 -1.68"}, "saddle of the hop": {"energy_over_the_lowest_site_eV": 0.202, "place": "0.3 Å from an fcc hollow (above no atom of the second layer)", "nearest_neighbours_A": "2 Co at 2.22, 1 Co at 2.42", "height_over_the_clean_slab's_outermost_atom_A": 1.75, "most_displaced_atom_of_the_slab": "Co, by 0.07 Å", "adatom's_Bader_charge_e": 0.65, "adatom's_Hirshfeld_moment_muB_along_the_top_layer's": -2.35, "change_in_the_work_function_eV": -0.89, "adatom's_rough_share_of_the_motion_along_the_path": 0.89, "atoms_around_the_adatom_A": "V 0.00 0.00 0.00; Co -0.27 -1.37 -1.73; Co 1.05 0.92 -1.73; Co -1.51 0.87 -1.68; Co 2.25 -1.30 -1.71; Co -2.76 -1.31 -1.73; Co -0.25 3.04 -1.73; Co 1.02 -0.59 -3.71; Co 3.53 0.87 -1.75; Co 1.01 -3.49 -1.75; Co -1.51 -0.58 -3.71; Co -0.25 1.60 -3.71; Co -1.51 -3.49 -1.75; Co 2.27 3.05 -1.75"}, "other site 1": {"energy_over_the_lowest_site_eV": 0.195, "place": "an fcc hollow (above no atom of the second layer)", "nearest_neighbours_A": "2 Co at 2.27, 1 Co at 2.28", "height_over_the_clean_slab's_outermost_atom_A": 1.75, "most_displaced_atom_of_the_slab": "Co, by 0.06 Å", "adatom's_Bader_charge_e": 0.65, "adatom's_Hirshfeld_moment_muB_along_the_top_layer's": -2.36, "change_in_the_work_function_eV": -0.89, "atoms_around_the_adatom_A": "V 0.00 0.00 0.00; Co 0.00 -1.49 -1.72; Co -1.29 0.75 -1.72; Co 1.30 0.75 -1.72; Co -2.50 -1.44 -1.73; Co 2.51 -1.44 -1.73; Co 0.00 2.90 -1.73; Co -1.26 -0.72 -3.72; Co 1.26 -0.72 -3.72; Co 0.00 1.46 -3.72"}}, "clean_surface": {"work_function_eV": {"RPBE": 4.75, "r²SCAN+rVV10": 5.11}, "top_layer's_d_band_centre_from_the_Fermi_level_eV": {"RPBE": {"Co": -1.36}}, "largest_Hirshfeld_moment_of_an_atom_muB": {"RPBE": 1.77, "r²SCAN+rVV10": 1.87}}, "free_atom": {"moment_muB": {"RPBE": 5.0, "r²SCAN+rVV10": 5.0}, "note": "Each is that method's lowest state, while the real atom has 3 unpaired electrons (by ASE's table)."}, "run_times": ["r²SCAN+rVV10 relaxation of a bulk metal in the DFT code (2 atoms): 14 s on 8 vCPUs (AMD EPYC).", "r²SCAN+rVV10 relaxation of a clean slab (64 atoms): 1,000 s on 16 vCPUs (AMD EPYC).", "RPBE relaxation of a bulk metal in the DFT code (2 atoms): 13 s on 8 vCPUs (AMD EPYC).", "RPBE relaxation of a clean slab, 2 runs (64 atoms): 28 to 134 s each on 16 vCPUs (AMD EPYC).", "search for sites and paths on the learned potential PET-OMat-S v1.0.0 (65 atoms): 233 s on 8 vCPUs (AMD EPYC).", "RPBE single points that steer the search in the DFT code, 2 runs (65 atoms): 191 to 347 s each on 16 vCPUs (AMD EPYC).", "search for sites and paths on the learned potential PET-OMat-S v1.0.0, corrected to the DFT points so far, 3 runs (65 atoms): 107 to 224 s each on 8 vCPUs (AMD EPYC).", "RPBE points that settle a minimum, and its search for lower states, in the DFT code, 2 runs (65 atoms): 435 to 815 s each on 16 vCPUs (AMD EPYC, Intel Xeon).", "RPBE points that settle a saddle, and its search for lower states, in the DFT code (65 atoms): 500 s on 16 vCPUs (AMD EPYC).", "RPBE single point of a clean slab, with the search for lower states, in the DFT code (64 atoms): 142 s on 16 vCPUs (AMD EPYC).", "RPBE states of a free atom in the DFT code (1 atoms): 31 s on 8 vCPUs (AMD EPYC).", "RPBE single points for the adatom's vibrations in the DFT code, 2 runs (65 atoms): 509 to 663 s each on 16 vCPUs (Intel Xeon).", "r²SCAN+rVV10 single point of a clean slab, with the search for lower states, in the DFT code (64 atoms): 250 s on 16 vCPUs (AMD EPYC).", "r²SCAN+rVV10 states of a free atom in the DFT code (1 atoms): 96 s on 8 vCPUs (AMD EPYC).", "r²SCAN+rVV10 points that settle a minimum, and its search for lower states, in the DFT code, 2 runs (65 atoms): 547 to 1,781 s each on 16 vCPUs (AMD EPYC, Intel Xeon).", "r²SCAN+rVV10 points that settle a saddle, and its search for lower states, in the DFT code (65 atoms): 2,018 s on 16 vCPUs (Intel Xeon)."]}